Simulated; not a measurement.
{"fragment": "(CH3)3CNH", "formula": "C4H10N", "face": "Mo(110)", "about": "Part of a network of reactions for the thermal atomic layer deposition of Mo on itself. The slab was cut from the crystal at rev-vdW-DF2's lattice (a = 3.149 Å), and is 6.7 Å thick, with its lowest 50% of atoms held. In rev-vdW-DF2's tests of this slab with Cl, CO and an adatom, a finer k-mesh than the energies' moved an energy of adsorption by up to 0.03 eV (1.5%), a wider cell (where the site was the same) by 0.02 eV (0.8%), and more held layers by 0.02 eV (0.9%), where the percentages are of those energies' mean size. ", "method": "Plane-wave PAW DFT. rev-vdW-DF2 made the structures and vibrations, from starts that learned potentials proposed, and r²SCAN+rVV10, optB88-vdW and RPBE are single points on those structures. optB88-vdW is close kin to rev-vdW-DF2, so their agreement shows little, and RPBE has no dispersion, so it binds large fragments too weakly. A star marks what is adsorbed. Each fragment is alone in its cell on a clean face, where a film that grows is crowded and rough. Energies are electronic, with no zero-point energy unless they say so. The slab is Mo64, with its lowest 32 atoms held, in a cell of 1.12 nm² by 25 Å, with a dipole correction. Its k-mesh is 2×2 shifted for structures and 3×3 for energies, which are extrapolated from a Gaussian smearing of 0.2 eV. Each energy had a search for lower electronic states. rev-vdW-DF2's also tested for a magnet, and the other methods have spin only where it found one. Free molecules and solids were relaxed in rev-vdW-DF2 too, in cells and meshes of their own, and each method has one cutoff for them and the slab. Atoms count as bonded within 1.22 times the sum of their covalent radii plus 0.1 Å, and hollows of different stacking aren't told apart. Wavenumbers are with the slab held still, so by the reduced mass the stretch of a bond to one of its atoms is too low, by up to about half where that atom is much the lighter.", "search": "The learned potential PET-MAD relaxed 64 starts, which were made by docking it at random sites. It then tried 32 changes to the lowest. Another learned potential relaxed 96 more starts. DFT relaxed 4 of the proposed structures.", "known_errors": ["Against 9 binding energies of H, O and small molecules on Ru, Rh and Ir, derived from measurements, the mean absolute error was 0.33 eV (29% of the mean size) in rev-vdW-DF2, 0.49 (43%) in r²SCAN+rVV10, 0.33 (29%) in optB88-vdW and 0.29 (25%) in RPBE. In rev-vdW-DF2, all of them were too strong. RPBE's error is mostly that of NH₃ and two alkanes, which it binds too weakly or not at all. In rev-vdW-DF2, 7 differences between them of over 0.2 eV (0.61 on average) were 25% off, and 100% had the right sign. So rev-vdW-DF2 missed our pass mark (0.2 eV and 25%, with differences under 50% off and 85% right in sign). Trends between faces are barely tested. No measured case had a halogen, a precursor or a large ligand, or was on Mo or a compound.", "A random 75 early fragments were searched again, about three times as hard and from another seed. In rev-vdW-DF2 that found a state over 0.1 eV lower (3% of a mean formation energy) in 6 of them, by at most 0.8 eV. The larger ones among them had had about 50 to 65 starts on PET-MAD, where later ones have 112."], "first_starts_that_became_something_else_on_PET-MAD": {"cyclo[C(CH3)2CH2NH]* + H*": 2, "CH3C(CH2)(CH3)NH* + H*": 1}, "formation_energy_eV": {"reaction": "4 CH4(g) + NH3(g) → (CH3)3CNH* + 4.5 H2(g)", "rev-vdW-DF2": 1.09, "r²SCAN+rVV10": 1.29, "optB88-vdW": 1.04, "RPBE": 2.97, "range": "1.93 eV, 121% of their mean size (0.25 eV without RPBE)", "signs": "agree"}, "in_rev-vdW-DF2": {"bonded": "N to 2 Mo", "bonds_to_the_slab_Å": {"N14–Mo(s)": [2.18, 2.2]}, "own_bonds_Å": {"C1–C5": 1.54, "C5–C6": 1.52, "C5–C10": 1.53, "C5–N14": 1.5}, "bader_charge_e": -0.55, "bader_charges_e": {"C1": 0.02, "C5": 0.33, "C6": -0.07, "C10": 0.01, "N14": -1.13}, "work_function_eV": {"clean": 4.84, "with_it": 4.1}, "d_band_centre_of_the_bonded_atoms_when_clean_eV": -0.21, "largest_move_of_a_slab_atom_Å": 0.11, "wavenumbers_cm-1": "57 72 91 175 195 220 234 277 294 362 367 450 493 532 685 751 858 893 912 927 978 1010 1149 1156 1200 1278 1337 1346 1369 1396 1423 1432 1433 1450 1458 2714 2765 2922 2928 2991 2995 2997 3004 3010 3239", "poses_and_their_eV_above_it_on_the_structures_mesh": [["N to 2 Mo", 0.0], ["N to 3 Mo; H to 1 Mo", 0.3]], "structure_Å": "C1 0.00 0.00 3.92; H2 0.96 0.09 3.39; H3 -0.16 -1.06 4.16; H4 0.06 0.56 4.86; C5 -1.14 0.54 3.05; C6 -0.87 2.00 2.72; H7 0.10 2.10 2.18; H8 -0.78 2.62 3.62; H9 -1.72 2.45 2.14; C10 -2.49 0.40 3.77; H11 -2.48 0.96 4.72; H12 -3.30 0.79 3.15; H13 -2.70 -0.65 4.00; N14 -1.19 -0.29 1.79; H15 -1.18 -1.26 2.13; Mo(s) -2.58 -0.14 0.10; Mo(s) 0.17 -0.25 0.08"}, "run_times": ["a search for a fragment's poses with the learned potential PET-MAD (79 atoms): 316 s on 16 vCPUs (AMD EPYC).", "relaxations with a learned potential, and not DFT (79 atoms): 9 s on one shared H100.", "rev-vdW-DF2 relaxation of a slab, 5 runs (64 to 79 atoms): 29 to 198 s each on 16 vCPUs (AMD EPYC).", "rev-vdW-DF2 single point on a slab, with a search for lower electronic states, 3 runs (64 to 79 atoms): 20 to 293 s each on 16 vCPUs (AMD EPYC).", "r²SCAN+rVV10 single point on a slab, with a search for lower electronic states, 2 runs (64 to 79 atoms): 133 to 166 s each on 16 vCPUs (AMD EPYC).", "optB88-vdW single point on a slab, with a search for lower electronic states, 2 runs (64 to 79 atoms): 41 to 50 s each on 16 vCPUs (AMD EPYC).", "RPBE single point on a slab, with a search for lower electronic states, 2 runs (64 to 79 atoms): 40 to 45 s each on 16 vCPUs (AMD EPYC).", "rev-vdW-DF2 force constants of an adsorbate by finite differences in the DFT code, 3 runs (79 atoms): 380 to 437 s each on 16 vCPUs (AMD EPYC)."]}